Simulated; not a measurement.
{"formula": "MgIrGa", "space_group": "I2_12_12_1", "property": "orbital make-up of the electronic states", "method": {"name": "r²SCAN, with Löwdin's projections of the states", "program": "our DFT code", "known_error": "In our tests on 61 crystals, our DFT code and VASP agreed within 0.05 eV on a centre and 1 point on a share nine times in ten, but another choice of orbitals often changes a share by 10 to 60% of itself, and typically moves a centre by 0.1 eV, or by 0.3 for an early metal's d and 0.7 for a metal's p."}, "notes": ["Our DFT code projects the states on free atoms' orbitals, made orthogonal by Löwdin's method, and our own script averages over energy, so counts and shares are approximate.", "A shell's centre is the mean energy of the middle 80% of its filled states, over all its element's atoms, and its marks are the means around their 10% and 90% points. Its count includes its share of the bonds, so a formally empty shell has one too.", "Energies are from the Fermi level, and states are counted down to −12 eV, or −17 for Ga 4s and Ga 4p. A shell may have gaps between its marks, so its centre is a mean and needn't be a level. Weight in a distant band can pull a mark far out, and the centre too.", "Densities of states are of both spins, and are converged to about 5%, except beside narrow peaks and in dips. Those at the Fermi level are averaged over about 0.1 eV, so beside a steep edge they take in its tail.", "The rest of the states lies in shells that aren't named, such as most elements' outer s, or in no orbital, as between the atoms. Most metals' empty p shells aren't projected on, so their neighbours' counts and shares take in part of that weight.", "These states are calculated without spin–orbit coupling, which would split Ir 5d."], "values": {"filled_shells": {"Ir 5d": {"electrons_per_atom": 8.3, "centre_eV": -2.77, "lower_mark_eV": -4.9, "upper_mark_eV": -0.9}, "Ga 4s": {"electrons_per_atom": 1.2, "centre_eV": -7.62, "lower_mark_eV": -10.3, "upper_mark_eV": -2.9}, "Ga 4p": {"electrons_per_atom": 2.6, "centre_eV": -4.2, "lower_mark_eV": -8.0, "upper_mark_eV": -1.0}}, "states_at_the_fermi_level_per_eV_per_atom": 0.25, "mean_states_per_eV_per_atom_in_ranges_from_the_fermi_level": {"−1.5 to 0 eV": 0.53, "−0.3 to 0 eV": 0.22, "0 to 0.3 eV": 0.29, "0 to 1.5 eV": 0.31}, "shares_at_the_fermi_level_percent": {"Ir 5d": 44, "Ga 4p": 32, "Ga 4s": 4, "the rest": 20}, "states_at_the_fermi_level_per_eV_per_atom_of_its_element": {"Ir 5d": 0.33, "Ga 4s": 0.027, "Ga 4p": 0.24}}, "structure": {"cell": {"a": 5.092, "b": 5.59, "c": 6.72}, "sites": [["Mg", "4c", 0, 0.25, 0.109], ["Ir", "4a", 0.5313, 0, 0.25], ["Ga", "4b", 0.25, 0.773, 0]], "relaxed_in": "r²SCAN", "starting_structure": "a calculated one from the Alexandria database"}, "ground_state": {"method": "r²SCAN", "program": "our DFT code", "energy_above_hull_meV_per_atom": 30, "magnetic_order": "none"}, "notes_on_the_results": {"notes": ["Within 1.5 eV of the Fermi level the density of states, per eV and atom and averaged over about 0.1 eV, is highest (0.85) at −0.95 eV. Within 1.5 eV of the Fermi level it is lowest (0.21) at −0.10 eV."]}, "run_times": {"this_property": ["Our DFT code, r²SCAN single point with density of states (6 atoms, 10×10×10 k-mesh, 18×18×18 k-mesh for the density of states): 36 s on 16 vCPUs (AMD EPYC)."]}}